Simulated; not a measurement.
{"material": "HfO2 with Y on 6.25% of the cation sites and Ta on 6.25% of the cation sites, as a (001) film at 0% biaxial strain", "series": ["Fluorite oxides with 2 Y on cation sites and 2 Ta on cation sites, in a cell of 32 formula units, as a (001) film at 0% strain: the host changes", "HfO2 with 2 X on cation sites and 2 Ta on cation sites, in a cell of 32 formula units, as a (001) film at 0% strain: the element X changes", "HfO2 with 2 Y on cation sites and 2 Ta on cation sites, in a cell of 32 formula units, as a (001) film: the strain changes"], "method": "Plane-wave PAW DFT in our DFT code, with static nuclei, in a neutral periodic cell of 32 formula units, Hf28Y2Ta2O64. Structures were searched with the learned potential PET-MAD, which also proposed the steps, and relaxed on r²SCAN+rVV10's forces at the k-point (¼, ¼, ¼). Values in r²SCAN, PBEsol and LDA are each relaxed again in that functional, on its own lattice, and HSE06's are single points on the r²SCAN+rVV10 structures. Energies, gaps and charges are taken on four k-points that include Γ, after a search for lower electronic states, which also tries spin in the main method, and in the others if the gap is narrow. A gap is between the last filled and the first empty level there, a defect's included. The smooth cutoff is centred at 570 eV, or 510 eV in HSE06. The film is a bulk cell with no surfaces, whose plane is held at this strain from the same composition's stress-free polar phase (positive is tensile). It can stretch and shear out of that plane. The polar phase's long axis is a, its polar and spacer layers alternate along b, and its polar axis is c. Space groups are those of the pure oxides. The starting state was tested for a plateau by relaxing its atoms further, towards 0.001 eV/Å, and then its cell if they moved, and any fall of over 0.5 meV per formula unit was kept. The reversed states and any minimum on a route weren't tested so. The cations are in one fixed quasi-random arrangement. Coordinations are Hoppe's effective ones, with their weighted bond lengths. The dopants' and vacancies' sites aren't searched again in the reversed state, so it can differ in energy. Uniform reversal is a climbing elastic band on which the rows of anions along c are held in step, as is the ions' net shift along a and b. The atoms are otherwise free. A barrier is its top over the starting state. That top wasn't tested for a second unstable direction, so a lower way may lie beside it. The polarisation is half the charge that a reversal moves along c, by Berry phases. Those phases, and the images' and the reversed state's energies, are at (¼, ¼, ¼). The steepest slope is the field along c at which the band's own path would run downhill throughout. Nothing is relaxed in a field, so it only estimates the intrinsic coercive field. Real films switch by nuclei and moving walls, at lower fields. The free path holds no atoms, and its barrier depends on the cell's size. It was searched with PET-MAD, on which its way between the saddles rests. The other methods have only the saddle that is highest in the main one.", "known_errors": ["The checks against measurements give mean differences, for r²SCAN+rVV10 unless another method is named. Our marks were set beforehand. A value's is in brackets, and changes between compositions or stresses have to be within 50% of their size, with 80% going the right way.", "The polarisation by the tetragonal route, against spontaneous ones inferred from Y-doped HfO2 films: 12% off on 3 values (mark 20%). This met our marks.", "That polarisation, against √3 times the remanent one of (111) HfO2 films with Ce, Y or Zr: 2.1 times as large on 5 values (mark 20%); the changes are 46% off; 2 of 2 go the right way. This missed our marks. A remanent value counts only the part of a film that is polar and switches.", "The steepest slope of a uniform reversal's energy against its polarisation, on the route where it's least, against the coercive fields along c of (111) HfO2 films with Ce, Y or Zr: 7.7 times as large on 5 values (mark 50%). This missed our marks. Films switch by nuclei and moving walls.", "Barriers have no measured values. Other dopants weren't checked, nor the effects of vacancies or strain.", "VASP's r²SCAN+rVV10 differs by 4% on 22 barriers (of 74 meV per formula unit on average).", "In undoped crystals, on 24 barriers (of 106 meV per formula unit on average), the differences from the RPA are 5% for r²SCAN+rVV10, 7% for r²SCAN, 5% for PBEsol, 9% for LDA and 12% for HSE06.", "The free path is searched twice, the second time harder, and the lower sound one is kept. ", "Our DFT code warns that the Berry phases' mesh is coarse, but 2×2×4 k-points changed 15 polarisations by 0.3% at most.", "Another quasi-random arrangement of the dopants changed 48 uniform barriers by 11% on average, and 37 meV per formula unit at most."], "starting_state": {"r²SCAN+rVV10": {"a_b_c_A": [5.239, 5.03, 5.056], "angles_deg": [89.7, 89.9, 90.0], "volume_per_cation_site_A3": 33.3, "by_element": {"Y": {"coordination": 6.8, "bond_A": 2.256, "bader_charge_e": 2.25}, "Hf": {"coordination": 6.8, "bond_A": 2.132, "bader_charge_e": 2.73}, "Ta": {"coordination": 6.6, "bond_A": 2.046, "bader_charge_e": 3.04}, "O": {"coordination": 3.4, "bond_A": 2.129, "bader_charge_e": -1.36}}, "mean_anion_shifts_from_fluorite_A": {"tetragonal_along_a": 0.35, "polar_along_c": 0.285, "antipolar_along_c": 0.283}, "mean_stress_in_the_plane_GPa": 0.0}, "gap_eV": {"r²SCAN+rVV10": 4.23, "HSE06": 5.39}}, "uniform_reversal": {"by the tetragonal structure": {"motion": "The threefold oxygens go back through their fluorite sites, and the same layers end polar.", "barrier_meV_per_formula_unit": {"r²SCAN+rVV10": 72.2, "r²SCAN": 70.5, "PBEsol": 67.7, "LDA": 67.3, "HSE06": 67.8}, "polarisation_uC_per_cm2": {"r²SCAN+rVV10": 53.4, "r²SCAN": 51.2, "PBEsol": 53.7, "LDA": 56.1}, "steepest_slope_as_a_field_there_and_back_MV_per_cm": {"r²SCAN+rVV10": [16.0, 16.6], "r²SCAN": [15.2, 15.8], "PBEsol": [15.4, 15.9], "LDA": [15.7, 16.3]}, "reversed_state's_energy_meV_per_formula_unit": {"r²SCAN+rVV10": -3.6, "r²SCAN": -3.7, "PBEsol": -3.5, "LDA": -3.5}, "r²SCAN+rVV10": {"band": "It began as a straight one by the undistorted tetragonal structure, since a band by way of the relaxed tetragonal minimum was higher.", "anions'_mean_travel_against_the_cations_A": 0.568, "effective_charge_of_an_anion_over_that_travel_e": -1.95, "images": {"charge_switched_uC_per_cm2": [0.0, 6.7, 13.5, 21.0, 29.1, 37.7, 53.0, 68.5, 77.7, 85.8, 93.2, 100.1, 106.8], "energy_meV_per_formula_unit": [0.0, 8.6, 29.5, 52.6, 67.8, 72.1, 69.1, 71.2, 66.7, 50.9, 27.0, 5.4, -3.6], "largest_force_left_eV_per_A": 0.03}}, "top": {"r²SCAN+rVV10": {"a_b_c_A": [5.239, 5.03, 5.063], "angles_deg": [89.8, 89.5, 90.0], "volume_per_cation_site_A3": 33.35, "by_element": {"Y": {"coordination": 7.3, "bond_A": 2.288, "bader_charge_e": 2.26}, "Hf": {"coordination": 6.4, "bond_A": 2.125, "bader_charge_e": 2.74}, "Ta": {"coordination": 5.0, "bond_A": 1.974, "bader_charge_e": 3.02}, "O": {"coordination": 3.1, "bond_A": 2.121, "bader_charge_e": -1.36}}, "mean_anion_shifts_from_fluorite_A": {"tetragonal_along_a": 0.29, "polar_along_c": 0.077, "antipolar_along_c": 0.056}, "mean_stress_in_the_plane_GPa": -0.6}, "gap_eV": {"r²SCAN+rVV10": 4.42, "HSE06": 5.58}}}, "with the layers changing roles": {"motion": "The spacer layers turn polar as the polar ones turn into spacers. Halfway is the Pbcn structure, or the tetragonal one where the antipolar shift vanishes.", "barrier_meV_per_formula_unit": {"r²SCAN+rVV10": 72.0, "r²SCAN": 70.6, "PBEsol": 67.4, "LDA": 66.6, "HSE06": 67.7}, "polarisation_uC_per_cm2": {"r²SCAN+rVV10": 53.5, "r²SCAN": 51.4, "PBEsol": 53.8, "LDA": 56.3}, "steepest_slope_as_a_field_there_and_back_MV_per_cm": {"r²SCAN+rVV10": [15.7, 15.4], "r²SCAN": [14.9, 13.4], "PBEsol": [15.2, 14.9], "LDA": [15.4, 15.6]}, "reversed_state's_energy_meV_per_formula_unit": {"r²SCAN+rVV10": -1.9, "r²SCAN": -2.0, "PBEsol": -1.8, "LDA": -1.7}, "antipolar_shift_near_halfway_A": {"r²SCAN+rVV10": 0.02, "r²SCAN": 0.03, "PBEsol": 0.02, "LDA": 0.02}, "r²SCAN+rVV10": {"anions'_mean_travel_against_the_cations_A": 0.569, "effective_charge_of_an_anion_over_that_travel_e": -1.95, "images": {"charge_switched_uC_per_cm2": [0.0, 7.7, 16.4, 27.1, 39.9, 48.5, 59.4, 62.9, 75.0, 85.2, 93.6, 100.6, 107.0], "energy_meV_per_formula_unit": [0.0, 11.2, 38.6, 63.9, 71.9, 70.3, 70.3, 70.7, 67.3, 52.0, 28.2, 7.0, -1.9], "largest_force_left_eV_per_A": 0.04}}, "top": {"r²SCAN+rVV10": {"a_b_c_A": [5.239, 5.03, 5.061], "angles_deg": [89.9, 89.3, 90.0], "volume_per_cation_site_A3": 33.34, "by_element": {"Y": {"coordination": 7.3, "bond_A": 2.29, "bader_charge_e": 2.26}, "Hf": {"coordination": 6.4, "bond_A": 2.126, "bader_charge_e": 2.74}, "Ta": {"coordination": 5.0, "bond_A": 1.973, "bader_charge_e": 3.02}, "O": {"coordination": 3.1, "bond_A": 2.122, "bader_charge_e": -1.36}}, "mean_anion_shifts_from_fluorite_A": {"tetragonal_along_a": 0.287, "polar_along_c": 0.066, "antipolar_along_c": 0.053}, "mean_stress_in_the_plane_GPa": -0.6}, "gap_eV": {"r²SCAN+rVV10": 4.41, "HSE06": 5.57}}}, "across the cation planes": {"motion": "The threefold oxygens go on through a plane of cations, by the Pbcm structure. That moves charge the opposite way to the other two routes.", "barrier_meV_per_formula_unit": {"r²SCAN+rVV10": 162.6, "r²SCAN": 176.1, "PBEsol": 164.6, "LDA": 161.2, "HSE06": 192.6}, "polarisation_uC_per_cm2": {"r²SCAN+rVV10": 68.1, "r²SCAN": 69.6, "PBEsol": 67.9, "LDA": 67.5}, "steepest_slope_as_a_field_there_and_back_MV_per_cm": {"r²SCAN+rVV10": [17.8, 17.8], "r²SCAN": [18.7, 18.6], "PBEsol": [18.3, 18.3], "LDA": [18.8, 18.8]}, "reversed_state's_energy_meV_per_formula_unit": {"r²SCAN+rVV10": 0.2, "r²SCAN": 0.2, "PBEsol": 0.0, "LDA": 0.0}, "r²SCAN+rVV10": {"anions'_mean_travel_against_the_cations_A": 0.695, "effective_charge_of_an_anion_over_that_travel_e": -2.04, "images": {"charge_switched_uC_per_cm2": [0.0, 8.1, 19.1, 33.3, 49.7, 67.8, 86.1, 102.8, 117.1, 128.1, 136.2], "energy_meV_per_formula_unit": [0.0, 11.2, 46.1, 97.5, 143.9, 162.4, 143.6, 97.3, 45.7, 10.9, 0.2], "largest_force_left_eV_per_A": 0.05}}, "top": {"r²SCAN+rVV10": {"a_b_c_A": [5.239, 5.03, 4.941], "angles_deg": [90.5, 89.9, 90.0], "volume_per_cation_site_A3": 32.55, "by_element": {"Y": {"coordination": 6.6, "bond_A": 2.268, "bader_charge_e": 2.24}, "Hf": {"coordination": 6.2, "bond_A": 2.12, "bader_charge_e": 2.72}, "Ta": {"coordination": 5.8, "bond_A": 2.001, "bader_charge_e": 3.02}, "O": {"coordination": 3.1, "bond_A": 2.105, "bader_charge_e": -1.35}}, "mean_anion_shifts_from_fluorite_A": {"tetragonal_along_a": 0.368, "polar_along_c": 0.616, "antipolar_along_c": 0.617}, "mean_stress_in_the_plane_GPa": 0.6}, "gap_eV": {"r²SCAN+rVV10": 4.27, "HSE06": 5.32}}}}, "easiest_uniform_route": {"r²SCAN+rVV10": "with the layers changing roles or by the tetragonal structure (within 2 meV)", "r²SCAN": "by the tetragonal structure or with the layers changing roles (within 2 meV)", "PBEsol": "with the layers changing roles or by the tetragonal structure (within 2 meV)", "LDA": "with the layers changing roles or by the tetragonal structure (within 2 meV)", "HSE06": "with the layers changing roles or by the tetragonal structure (within 2 meV)"}, "lowest_free_path_found": {"search": "PET-MAD relaxed 14 paths, towards 3 reversed states. The one that was kept, by its r²SCAN+rVV10 top, began as the route across the cation planes, taken by single rows of oxygen. It has 8 high summits in PET-MAD, of which r²SCAN+rVV10 refined 2.", "barrier_meV_per_formula_unit": {"r²SCAN+rVV10": 37.7, "r²SCAN": 39.0, "PBEsol": 35.8, "LDA": 36.9, "HSE06": 40.9}, "PET-MAD": {"deepest_well_on_the_way_under_both_polar_states_meV_per_formula_unit": 15}, "r²SCAN+rVV10": {"barrier_eV_per_cell": 1.21, "barrier_over_the_lowest_uniform_one": 0.52, "rows_of_oxygen_at_the_top": {"under a fifth of the way": 7, "on their way": 1, "over four fifths of the way": 0}}, "top": {"r²SCAN+rVV10": {"a_b_c_A": [5.239, 5.03, 5.055], "angles_deg": [91.4, 90.0, 90.0], "volume_per_cation_site_A3": 33.29, "by_element": {"Y": {"coordination": 6.7, "bond_A": 2.256, "bader_charge_e": 2.24}, "Hf": {"coordination": 6.7, "bond_A": 2.13, "bader_charge_e": 2.73}, "Ta": {"coordination": 6.7, "bond_A": 2.05, "bader_charge_e": 3.04}, "O": {"coordination": 3.3, "bond_A": 2.126, "bader_charge_e": -1.36}}, "mean_anion_shifts_from_fluorite_A": {"tetragonal_along_a": 0.346, "polar_along_c": 0.36, "antipolar_along_c": 0.36}, "mean_stress_in_the_plane_GPa": 0.6}, "gap_eV": {"r²SCAN+rVV10": 4.28, "HSE06": 5.43}}}, "changes": {"from": "HfO2 with Y on 6.25% of the cation sites and Ta on 6.25% of the cation sites, stress-free", "the barrier to uniform reversal by the tetragonal structure, in meV per formula unit": {"r²SCAN+rVV10": 2.7, "r²SCAN": 2.5, "PBEsol": 2.6, "LDA": 3.0, "HSE06": 3.3, "methods_agree_on_the_sign": "yes"}, "the barrier to uniform reversal with the layers changing roles, in meV per formula unit": "Not compared, as the two cases' bands pass by different structures halfway.", "the barrier to uniform reversal across the cation planes, in meV per formula unit": {"r²SCAN+rVV10": 2.2, "r²SCAN": 2.9, "PBEsol": 2.4, "LDA": 1.9, "HSE06": 1.8, "methods_agree_on_the_sign": "too close to tell"}, "the barrier on the lowest free path found, in meV per formula unit": {"r²SCAN+rVV10": -18.9, "PBEsol": -20.6, "LDA": -19.5, "methods_agree_on_the_sign": "yes"}, "the polarisation that reverses by the tetragonal structure, in μC/cm²": {"r²SCAN+rVV10": -0.1, "r²SCAN": -0.2, "PBEsol": -0.1, "LDA": -0.2, "methods_agree_on_the_sign": "too close to tell"}, "the polarisation that reverses across the cation planes, in μC/cm²": {"r²SCAN+rVV10": 0.2, "r²SCAN": 0.2, "PBEsol": 0.1, "LDA": 0.1, "methods_agree_on_the_sign": "too close to tell"}}, "r²SCAN+rVV10_structure_at_the_top_with_the_layers_changing_roles": {"cell_A": [[10.477, 0.0, 0.0], [0.0, 10.06, 0.0], [0.125, 0.01, 10.122]], "fractional_positions": {"Y": "0.0044 0.0011 0.0174; 0.5034 0.4938 0.5166", "Hf": "0.0033 0.0020 0.5139; 0.9921 0.2489 0.2640; 0.9988 0.2484 0.7638; 0.0007 0.5000 0.0150; 0.0029 0.5007 0.5152; 0.9965 0.7486 0.2641; 0.9933 0.7477 0.7650; 0.2447 0.0058 0.2610; 0.2425 0.0037 0.7614; 0.2568 0.2450 0.0075; 0.2549 0.2494 0.5134; 0.2423 0.5037 0.7644; 0.2581 0.7538 0.0190; 0.2508 0.7520 0.5132; 0.5053 0.0028 0.0161; 0.5011 0.9970 0.5142; 0.5009 0.2460 0.2680; 0.4973 0.2438 0.7626; 0.5008 0.5022 0.0141; 0.5043 0.7490 0.2632; 0.7459 0.0065 0.2644; 0.7523 0.0020 0.7680; 0.7526 0.2520 0.0145; 0.7552 0.2491 0.5212; 0.7424 0.5039 0.2632; 0.7489 0.5011 0.7639; 0.7554 0.7570 0.0157; 0.7549 0.7459 0.5116", "Ta": "0.2432 0.5011 0.2634; 0.4933 0.7453 0.7615", "O": "0.1489 0.1360 0.1447; 0.1006 0.1375 0.3924; 0.1485 0.1251 0.6363; 0.1145 0.1396 0.8857; 0.0893 0.3894 0.1588; 0.1602 0.3913 0.3970; 0.1009 0.3768 0.6442; 0.1577 0.3875 0.9042; 0.1586 0.6224 0.1435; 0.1000 0.6330 0.3907; 0.1483 0.6263 0.6386; 0.0961 0.6313 0.8922; 0.1118 0.8703 0.1563; 0.1601 0.8918 0.4066; 0.0926 0.8796 0.6509; 0.1634 0.8791 0.8977; 0.3978 0.1358 0.1377; 0.3516 0.1069 0.3958; 0.3983 0.1239 0.6390; 0.3568 0.1076 0.8922; 0.3347 0.3874 0.1453; 0.3963 0.3548 0.3941; 0.3479 0.3707 0.6536; 0.4105 0.3572 0.9060; 0.4029 0.6322 0.1398; 0.3410 0.6123 0.3850; 0.3956 0.6323 0.6490; 0.3470 0.6135 0.8950; 0.3562 0.8849 0.1428; 0.4099 0.8532 0.4057; 0.3439 0.8714 0.6503; 0.4164 0.8551 0.8989; 0.6454 0.1273 0.1394; 0.5994 0.1246 0.3900; 0.6495 0.1142 0.6374; 0.6041 0.1389 0.8937; 0.5883 0.3827 0.1518; 0.6593 0.3719 0.3936; 0.6110 0.3656 0.6551; 0.6593 0.3977 0.9102; 0.6513 0.6264 0.1338; 0.6086 0.6332 0.3852; 0.6491 0.6294 0.6466; 0.5903 0.6416 0.8879; 0.6026 0.8795 0.1486; 0.6584 0.8840 0.4035; 0.5859 0.8705 0.6554; 0.6568 0.8931 0.9054; 0.8875 0.1314 0.1459; 0.8504 0.1147 0.3961; 0.9012 0.1247 0.6408; 0.8522 0.1282 0.8864; 0.8433 0.3765 0.1478; 0.9092 0.3619 0.4069; 0.8530 0.3726 0.6506; 0.9080 0.3683 0.9002; 0.9027 0.6275 0.1387; 0.8527 0.6138 0.3913; 0.8989 0.6231 0.6396; 0.8453 0.6202 0.8924; 0.8500 0.8718 0.1537; 0.9103 0.8613 0.4042; 0.8407 0.8713 0.6457; 0.8977 0.8659 0.8924"}}, "run_times": ["tighter r²SCAN+rVV10 relaxations of the phases in our DFT code, 7 runs (96 atoms): 66 to 93 s each on 8 vCPUs (AMD EPYC, AMD EPYC 9755).", "one route's r²SCAN+rVV10 relaxations and elastic bands in our DFT code, with starts and steps from PET-MAD, 4 runs (96 atoms): 728 to 1,228 s each on 8 vCPUs (AMD EPYC 9755).", "a search for paths with PET-MAD, and its r²SCAN+rVV10 saddles in our DFT code, 2 runs (96 atoms): 1,572 to 2,659 s each on 16 vCPUs (AMD EPYC 9755, Intel Xeon 6975P-C).", "r²SCAN+rVV10 single points in our DFT code, with a search for lower electronic states and Bader charges (96 atoms): 2,348 s on 8 vCPUs (AMD EPYC 9755).", "the phases, bands and saddle relaxed again in r²SCAN, in our DFT code, with steps from PET-MAD (96 atoms): 2,696 s on 8 vCPUs (AMD EPYC 9755).", "tighter r²SCAN relaxations of the phases in our DFT code (96 atoms): 405 s on 8 vCPUs (AMD EPYC 9755).", "r²SCAN single points in our DFT code, with a search for lower electronic states (96 atoms): 1,480 s on 8 vCPUs (AMD EPYC 9755).", "the phases, bands and saddle relaxed again in PBEsol, in our DFT code, with steps from PET-MAD (96 atoms): 1,723 s on 8 vCPUs (AMD EPYC 9755).", "tighter PBEsol relaxations of the phases in our DFT code (96 atoms): 441 s on 8 vCPUs (AMD EPYC 9755).", "PBEsol single points in our DFT code, with a search for lower electronic states (96 atoms): 267 s on 8 vCPUs (AMD EPYC 9755).", "the phases, bands and saddle relaxed again in LDA, in our DFT code, with steps from PET-MAD (96 atoms): 2,041 s on 8 vCPUs (AMD EPYC 9755).", "tighter LDA relaxations of the phases in our DFT code (96 atoms): 242 s on 8 vCPUs (AMD EPYC 9755).", "LDA single points in our DFT code, with a search for lower electronic states (96 atoms): 233 s on 8 vCPUs (AMD EPYC 9755).", "HSE06 single points in our DFT code, with a search for lower electronic states (96 atoms): 91 s on one H100.", "r²SCAN+rVV10 single points in our DFT code, with a search for lower electronic states and Berry phases (96 atoms): 2,413 s on 8 vCPUs (AMD EPYC 9755).", "r²SCAN single points in our DFT code, with a search for lower electronic states and Berry phases (96 atoms): 2,502 s on 8 vCPUs (AMD EPYC 9755).", "PBEsol single points in our DFT code, with a search for lower electronic states and Berry phases (96 atoms): 760 s on 8 vCPUs (AMD EPYC 9755).", "LDA single points in our DFT code, with a search for lower electronic states and Berry phases (96 atoms): 586 s on 8 vCPUs (AMD EPYC 9755)."]}